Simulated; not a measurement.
{"formula": "ThV2O7·2H2O", "space_group": "P-1", "property": "effective masses", "method": {"name": "r²SCAN without spin–orbit coupling or phonons, as the bare bands' conductivity masses, averaged over each edge's carriers at 300 K", "program": "The DFT code and BoltzTraP2 26.3.1"}, "notes": ["A carrier's mass is the harmonic mean over directions.", "The distance to the next band is the least at one k-point, among the states within 0.1 eV of the edge.", "In reality an actinide's 5f bands are much changed by spin–orbit coupling and by correlation, which are left out, so the figures for any edge that is made of them are only a rough guide.", "Coordinates of k are in the reciprocal axes of the conventional cell.", "The remaining notes are on the crystal's structure and ground state.", "In our tests on thirteen oxides of pentavalent V, the gap in r²SCAN was from 13% narrower than the measured one to 30% wider, and more often wider."], "caution": "Some of these results are doubtful; see the notes after them.", "values": {"electron_mass_mₑ": 6.8, "electron_masses_by_direction_mₑ": {"at 10° from the normal to the ab plane": 3.8, "at 21° from [110]": 7.9, "at 22° from the normal to the bc plane": 19}, "electron_density_of_states_mass_mₑ": 7.8, "effective_density_of_conduction_states_at_300_K_per_cm3": 5.5e+20, "conduction_bottom_at": "zone-boundary point k = (0.5, 0, 0.5)", "distance_to_the_next_conduction_band_eV": 0.01, "hole_mass_mₑ": 4.4, "hole_masses_by_direction_mₑ": {"at 15° from [110]": 2.8, "at 17° from [1−10]": 5.6, "at 13° from the normal to the ab plane": 7.2}, "hole_density_of_states_mass_mₑ": 5.9, "effective_density_of_valence_states_at_300_K_per_cm3": 3.6e+20, "valence_top_at": "near k = (0.3, 0.17, 0.43)", "distance_to_the_next_valence_band_eV": 0.02}, "structure": {"cell": {"a": 7.037, "b": 7.413, "c": 7.7, "alpha": 77.89, "beta": 74.78, "gamma": 85.45}, "sites": [["Th", "2i", 0.1451, 0.2551, 0.4153], ["V", "2i", 0.2277, 0.7926, 0.2071], ["V", "2i", 0.2925, 0.8371, 0.756], ["O", "2i", 0.1107, 0.5964, 0.3394], ["O", "2i", 0.1206, 0.9524, 0.3399], ["O", "2i", 0.1561, 0.702, 0.6846], ["O", "2i", 0.1681, 0.8438, 0.9912], ["O", "2i", 0.2013, 0.3169, 0.0656], ["O", "2i", 0.2936, 0.0445, 0.6225], ["O", "2i", 0.3135, 0.3964, 0.5915], ["O", "2i", 0.4664, 0.7733, 0.1785], ["O", "2i", 0.4773, 0.2515, 0.2587], ["H", "2i", 0.0972, 0.2866, 0.0164], ["H", "2i", 0.2694, 0.5141, 0.6314], ["H", "2i", 0.327, 0.284, 0.9854], ["H", "2i", 0.401, 0.3294, 0.6648]], "relaxed_in": "r²SCAN", "starting_structure": "a measured one from the Crystallography Open Database"}, "ground_state": {"method": "r²SCAN", "program": "dft", "energy_above_hull_meV_per_atom": 0, "magnetic_order": "none"}, "notes_on_the_results": {"on_the_method": {"known_error": "We have no test on bands as narrow as its electrons' and holes', whose masses depend strongly on the functional, and whose real carriers often hop as small polarons."}}, "run_times": {"this_property": ["r²SCAN single point with band energies, 6 runs (32 atoms, 36 k-points): from 8 s (bands at 1 k-point) to 32 s (bands at 320 k-points) on 16 vCPUs (AMD EPYC), summing to 2.2 min.", "BoltzTraP2, band interpolation and Boltzmann transport (32 atoms, 10 bands, 542 irreducible k-points): 8 s on 4 vCPUs (AMD EPYC).", "Together these used 37 vCPU-minutes."]}}